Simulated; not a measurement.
{"formula": "CsBaCoF6", "space_group": "Imma", "property": "refractive index and optical absorption", "method": {"name": "r²SCAN+U by independent particles, moved to HSE06's gap, without excitons, local fields, phonons or spin–orbit coupling", "program": "dft", "known_error": "We have no test on magnets, and in our tests on 54 other crystals with direct gaps over 1.2 eV, it missed the refractive index measured below the gap by 3% on average."}, "notes": ["In a magnet one shift for all transitions is crude, and those within an ion's own shell, which colour many such crystals, are missing.", "The onsets share the error of HSE06's gap. In our tests on 44 magnetic insulators of 3d metals, HSE06 missed the measured gap, mostly an edge of absorption, by 0.7 eV on average, and was usually too wide.", "Coordinates of k are in the reciprocal axes of the conventional cell.", "The remaining notes are on the crystal's structure and ground state.", "In our tests on five chlorides and bromides, the gap in r²SCAN with a U was up to 1.5 eV too narrow. We have tested no fluoride, whose gap may be several eV too narrow.", "r²SCAN+U can choose the wrong magnetic order, or give one to a crystal that really has none."], "caution": "Some of these results are doubtful; see the notes after them.", "values": {"refractive_index_at_long_wavelengths": 1.52, "electronic_permittivity": 2.31, "refractive_index_at_589_nm": 1.54, "refractive_index_at_589_nm_by_polarisation": {"along a": 1.51, "along b": 1.55, "along c": 1.56}, "birefringence_at_long_wavelengths": 0.041, "birefringence_at_589_nm": 0.047, "abbe_number": 41, "onset_of_direct_absorption_at_1_per_μm_eV": 4.08, "onset_above_band_gap_eV": 0.05, "onset_of_direct_absorption_at_10_per_μm_eV": 4.86, "direct_absorption_at_589_nm_per_μm": 0, "efficiency_of_an_ideal_solar_cell_0.5_μm_thick_by_direct_absorption_percent": 0.0}, "structure": {"cell": {"a": 7.628, "b": 8.501, "c": 10.402}, "sites": [["Cs", "4e", 0, 0.25, 0.5925], ["Ba", "4a", 0, 0, 0], ["Co", "4c", 0.25, 0.25, 0.25], ["F", "4e", 0, 0.25, 0.1865], ["F", "4e", 0, 0.25, 0.8716], ["F", "16j", 0.21, 0.0903, 0.3727]], "relaxed_in": "r²SCAN+U (U = 2.3 eV on Co)", "starting_structure": "a calculated one from the Alexandria database"}, "ground_state": {"method": "r²SCAN+U", "program": "dft", "energy_above_hull_meV_per_atom": 31, "magnetic_order": "antiferromagnetic"}, "notes_on_the_results": {"notes": ["Every transition is moved up by 1.64 eV, which makes the least direct gap 4.03 eV, as in HSE06. That is also its band gap.", "The transition across r²SCAN+U's least direct gap, at the zone-boundary point k = (0.5, 0, 0.5), is forbidden or nearly so: its Kane energy 2|p|²/m is under 0.01 eV. No transition at that point up to 3.0 eV higher has a mean Kane energy of 1 eV.", "Some polarisation reaches 1 per μm at 4.07 eV, but from 4.56 to 4.77 eV none does, and only at 4.80 eV do they all. By axis, it is first reached at 4.80 eV along a, 4.11 eV along b and 4.07 eV along c. In between, the strongest absorption falls back to 0.00 per μm, at 4.68 eV.", "Up to 11 eV, the mean ε₂, smoothed by 0.1 eV, has peaks of 1.3 at 5.3 eV, 1.0 at 6.8 eV, 1.0 at 7.6 eV and 0.91 at 8.2 eV.", "A weaker band lies below the main absorption, and the onset at 1 per μm may be either's."]}, "run_times": {"this_property": ["HSE06 single point with band energies (18 atoms, 3×3×3 k-mesh, bands at 5 k-points, spin-polarised): 73 s on 16 vCPUs (Intel Xeon).", "r²SCAN+U single point with independent-particle optics (18 atoms, 5×5×5 k-mesh, 165 bands, k·p interpolation between the k-points, spin-polarised): 1.9 min on 16 vCPUs (Intel Xeon).", "r²SCAN+U single point with independent-particle optics (18 atoms, 5×5×5 k-mesh, 1 k-point for the optics, 49 empty bands, spin-polarised): 64 s on 16 vCPUs (Intel Xeon).", "Together these used 66 vCPU-minutes."]}}